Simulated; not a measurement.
{"formula": "Cs2MnF6", "space_group": "Fm-3m", "property": "infrared spectrum", "method": {"name": "r²SCAN+U (U = 1.7 eV on Mn), from the harmonic vibrations at Γ and the Born charges, with those charges from Berry phases, and with the electronic permittivity in HSE06", "program": "dft", "known_error": "In our tests of r²SCAN on 200 measured infrared and Raman lines of 41 crystals, half of the frequencies were within 1.6% and nine in ten within 7%, soft ones worst, but no intensity was compared with a measurement; none of those tests was on a magnet."}, "notes": ["In our tests HSE06's electronic permittivity was 5% below the measured one in MnO, and 7 to 25% below PBEsol+U's in four oxides.", "By symmetry, the optical modes are A1g + Eg + 2T2g, seen in Raman spectra alone; 3T1u, seen in infrared spectra alone; and T1g + T2u, seen in neither.", "Only a few kinds of bond are examined in naming a mode's motion, so it may also stretch others.", "The lines are at their harmonic, transverse frequencies. Stability away from Γ wasn't calculated. Intensities are areas, averaged over directions and for a mole of the formula as it's written. A relative one has the largest as 100, and is null where symmetry forbids the line. Only the main shares of the kinetic energy are given.", "The remaining notes are on the crystal's structure and ground state.", "In our tests on five chlorides and bromides, the gap in r²SCAN with a U was up to 1.5 eV too narrow. We have tested no fluoride, whose gap may be several eV too narrow.", "r²SCAN+U can choose the wrong magnetic order, or give one to a crystal that really has none."], "caution": "The crystal's structure or ground state is in some doubt; see the notes after the results.", "values": {"infrared_active_lines": 3, "strongest_line_cm-1": 614, "its_intensity_km_per_mol": 1284, "total_intensity_km_per_mol": 1590, "highest_polar_longitudinal_frequency_cm-1": 660, "lines": [{"frequency_cm-1": 65, "symmetry": "T2g", "relative_intensity": null, "raman_active": true, "kinetic_energy": "Cs 100%"}, {"frequency_cm-1": 85, "symmetry": "T1g", "relative_intensity": null, "raman_active": false, "kinetic_energy": "F 100%", "motion": "turns MnF₆ groups"}, {"frequency_cm-1": 88, "symmetry": "T1u", "relative_intensity": 16, "raman_active": false, "kinetic_energy": "F 41%, Cs 39%, Mn 20%", "motion": "shifts MnF₆ groups"}, {"frequency_cm-1": 222, "symmetry": "T2u", "relative_intensity": null, "raman_active": false, "kinetic_energy": "F 100%", "motion": "bends MnF₆ groups"}, {"frequency_cm-1": 292, "symmetry": "T2g", "relative_intensity": null, "raman_active": true, "kinetic_energy": "F 100%", "motion": "bends MnF₆ groups"}, {"frequency_cm-1": 325, "symmetry": "T1u", "relative_intensity": 8, "raman_active": false, "kinetic_energy": "F 79%, Mn 20%", "motion": "bends MnF₆ groups"}, {"frequency_cm-1": 496, "symmetry": "Eg", "relative_intensity": null, "raman_active": true, "kinetic_energy": "F 100%", "motion": "stretches Mn–F antisymmetrically"}, {"frequency_cm-1": 585, "symmetry": "A1g", "relative_intensity": null, "raman_active": true, "kinetic_energy": "F 100%", "motion": "stretches Mn–F symmetrically"}, {"frequency_cm-1": 614, "symmetry": "T1u", "relative_intensity": 100, "raman_active": false, "kinetic_energy": "F 53%, Mn 47%", "motion": "stretches Mn–F antisymmetrically"}]}, "structure": {"cell": {"a": 8.945}, "sites": [["Cs", "8c", 0.25, 0.25, 0.25], ["Mn", "4a", 0, 0, 0], ["F", "24e", 0.203, 0, 0]], "relaxed_in": "r²SCAN+U (U = 1.7 eV on Mn)", "starting_structure": "a calculated one from the Materials Project"}, "measured": ["The measured highest infrared-active phonon that isn't an LO mode is 619 cm⁻¹, by infrared absorption, on a powder (Butucelba, thesis, 1971).", "A measured frequency includes anharmonicity, which a harmonic one leaves out, and a mode that the measurement doesn't see can lie higher."], "ground_state": {"method": "r²SCAN+U", "program": "dft", "energy_above_hull_meV_per_atom": 0, "magnetic_order": "ferromagnetic", "kind_of_order_is_decided_in_this_method": false}, "notes_on_the_results": {"notes": ["The Born charges, as means over directions and each element's atoms, are 1.32 for Cs, 3.14 for Mn and −0.96 for F. A line's dipole needn't follow from the mean Born charges, since their principal values run from −1.50 to −0.69 for F. A flat surface's strongest phonon polariton, at which the permittivity is −1, lies at 646 cm⁻¹.", "The remaining notes are on the crystal's structure and ground state.", "The magnetic order is undecided, since the lowest states are too close to rank with confidence.", "The gap depends on the order: in r²SCAN+U and on the same k-points, another state, with opposed spins and no net moment, has a gap that is 0.12 eV wider."]}, "run_times": {"this_property": ["r²SCAN+U finite-difference Γ-point phonons with their ground state (9 atoms, 4×4×4 k-mesh, spin-polarised): 19 s on 16 vCPUs (AMD EPYC).", "r²SCAN+U single point with Berry-phase polarisation, 6 runs (9 atoms, 4×4×4 k-mesh, spin-polarised): 8 to 15 s each on 4 vCPUs (AMD EPYC), summing to 72 s.", "HSE06 single point (9 atoms, 16 k-points, spin-polarised): 9 s on 16 vCPUs (AMD EPYC).", "HSE06 DFPT permittivity and Born charges with their ground state (9 atoms, 16 k-points, further k-points of its own for the field's response, spin-polarised): 76 s on 16 vCPUs (AMD EPYC).", "Together these used 33 vCPU-minutes."]}}